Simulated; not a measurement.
{"formula": "SrFeOsO6", "space_group": "P312", "property": "band gap", "method": {"name": "HSE06, without phonons or spin–orbit coupling", "program": "dft", "known_error": "In our tests on 44 magnetic insulators of 3d metals, HSE06 missed the measured gap, mostly an edge of absorption, by 0.7 eV on average, and was usually too wide."}, "notes": ["The least direct gap is taken within one spin.", "HSE06's band edges were sought on its k-mesh, at points where the ground state's bands lie at or near their edges, and where its own levels pointed to a narrower gap. So a place that symmetry doesn't fix is usually taken from those bands, and is only rough.", "HSE06 with spin–orbit coupling isn't set up here for magnets.", "Spin–orbit coupling, which is left out, may change this gap.", "An atomic sphere holds only a third to three quarters of a 4d or 5d ion's spin.", "Coordinates of k are in the reciprocal axes of the conventional cell.", "The remaining notes are on the crystal's structure and ground state.", "The magnetic orders were compared without spin–orbit coupling, which is strong on Os, and can change which is lowest.", "r²SCAN+U can choose the wrong magnetic order, or give one to a crystal that really has none."], "caution": "Some of these results are doubtful; see the notes after them.", "structure": {"cell": {"a": 5.206, "c": 5.274}, "sites": [["Sr", "1a", 0, 0, 0], ["Fe", "1d", "1/3", "2/3", 0.5], ["Os", "1f", "2/3", "1/3", 0.5], ["O", "6l", 0.3902, 0.0176, 0.7012]], "relaxed_in": "r²SCAN+U (U = 2.5 eV on Fe)", "starting_structure": "a calculated one from the Alexandria database"}, "values": {"band_gap_eV": 0.74, "gap_type": "indirect", "valence_top_at": "near k = (0.32, 0.32, 0.47)", "conduction_bottom_at": "near k = (0.33, 0.33, 0.2)", "least_direct_gap_eV": 0.8, "least_direct_gap_at": "near k = (0.32, 0.32, 0.41)", "band_gap_with_spin_orbit_eV": null, "sizes_of_the_largest_moments_within_atomic_spheres_μB": {"Fe": 4.0, "Os": 0.42}}, "ground_state": {"method": "r²SCAN+U", "program": "dft", "energy_above_hull_meV_per_atom": 41, "band_gap_eV": 0.0, "band_gap_with_spin_orbit_eV": 0.0, "magnetic_order": "ferrimagnetic", "kind_of_order_is_decided_in_this_method": false}, "notes_on_the_results": {"notes": ["Both edges belong to the minority spin.", "HSE06 can hold up moments and open a false gap in a compound of a 4d or 5d metal that is really a metal, as many ruthenates and molybdates are.", "The structure was relaxed as a metal's, since r²SCAN+U leaves it no gap.", "The remaining notes are on the crystal's structure and ground state.", "The magnetic order is undecided, since the lowest states are too close to rank with confidence.", "The crystal comes out as a metal with its U, which suits insulators: a U favours moments, and an order of charges or orbitals that would open a gap can be missed."]}, "run_times": {"this_property": ["HSE06 single point with band energies, 4 runs (9 atoms, 5×5×5 k-mesh, spin-polarised): from 49 s to 2.0 min (both of those: bands at 9 k-points) on 16 vCPUs (AMD EPYC), summing to 4.9 min.", "PBEsol+U single point, 2 runs (9 atoms, 3×3×3 k-mesh, spin-polarised): 5 to 8 s each on 4 vCPUs (AMD EPYC).", "PBEsol+U search for the lowest filling of the orbitals (9 atoms, 3×3×3 k-mesh, spin-polarised, light settings): 25 s on 4 vCPUs (AMD EPYC).", "Together these used 81 vCPU-minutes."]}}